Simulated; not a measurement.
{"formula": "ZnS", "space_group": "P6_3mc", "property": "point defect", "of": {"defect": "interstitial Zn"}, "method": {"name": "HSE06 supercell at one k-point, with the atoms held where r²SCAN left them after a search in PBEsol, and corrected for its size", "program": "VASP 6.6.1, with our DFT code for the band gap and the permittivities, and pydefect 0.10.1 for the correction", "known_error": "This sort of defect wasn't checked systematically, but donors' levels deeper than 0.1 eV were 0.3 eV from measured ones on average, and anion vacancies' 0.5 eV."}, "notes": ["Charges from +2 to 0 were calculated, in a supercell of 180 atoms whose images lie 11.4 Å apart. There, at one mean-value k-point, away from Γ, VASP relaxed nine defect structures with PBEsol, and then, with r²SCAN, the best at each charge that the defect held. A relaxation stops, often at its first step in the second functional, once it is predicted to gain under 4 meV more in the first or 8 meV in the second, and that gain is counted. One that runs out of steps may have up to 50 meV left. The size correction (after Kumagai and Oba) uses a static permittivity of 8.5 to 8.6 by axis.", "Each charge's spin was chosen at a k-point that splits degenerate levels, and in PBEsol unless another came close there, so a higher one may be the true one. Only its likeliest places were calculated, so a lower one may have been missed. Only the nearest neighbours are listed, so longer bonds may be left out.", "The remaining notes are on the crystal's structure and ground state.", "The gap in r²SCAN is typically 20 to 30% too narrow, by our tests."], "caution": "Some of these results are doubtful; see the notes after them.", "structure": {"cell": {"a": 3.811, "c": 31.137}, "sites": [["Zn", "2a", 0, 0, 0], ["Zn", "2a", 0, 0, 0.2002], ["Zn", "2b", "1/3", "2/3", 0.1001], ["Zn", "2b", "1/3", "2/3", 0.4001], ["Zn", "2b", "1/3", "2/3", 0.8001], ["S", "2a", 0, 0, 0.0749], ["S", "2a", 0, 0, 0.2751], ["S", "2b", "1/3", "2/3", 0.1752], ["S", "2b", "1/3", "2/3", 0.475], ["S", "2b", "1/3", "2/3", 0.8751]], "relaxed_in": "r²SCAN", "starting_structure": "a measured one from the Crystallography Open Database"}, "values": {"host_band_gap_eV": 3.38, "stable_charges": [2, 1, 0], "further_charges_may_be_stable": true, "transition_levels": [{"charges": "+2/+1", "above_valence_band_eV": 2.35, "below_conduction_band_eV": 1.03}, {"charges": "+1/0", "above_valence_band_eV": 2.48, "below_conduction_band_eV": 0.9}]}, "ground_state": {"method": "r²SCAN", "program": "our DFT code", "energy_above_hull_meV_per_atom": 0, "magnetic_order": "none"}, "notes_on_the_results": {"notes": ["VASP then ran HSE06 on three of the defect's structures and on the perfect cell, with the atoms held. Those are the states that were stable in r²SCAN or might become so, and the hybrid hasn't tested any other charge. The valence-band top is the perfect cell's highest level, moved by r²SCAN's step from its k-point to the true top, and the gap of 3.4 eV is HSE06's by our DFT code.", "As the Fermi level rises through the gap, the defect's charge goes from +2 to +1, then 0. (+2/+1) lies 2.35 eV above the valence-band top and 1.03 eV below the conduction-band bottom. (+1/0) lies 2.48 eV above the valence-band top and 0.90 eV below the conduction-band bottom. No negative state was found to be stable in the gap.", "Counting from the valence-band top, the study from r²SCAN's energies, in the same gap, has (+2/+1) at 2.24 eV; (+1/0) at 2.38 eV.", "At a charge of +2, it has 4 S at 2.33 Å. At a charge of +1, with one unpaired electron and 47% of the atoms' spin on one Zn, it has 3 S at 2.48 Å and 6 Zn at 2.64 to 3.00 Å. At a charge of 0, it has 6 Zn at 2.54 to 2.95 Å and 3 S at 2.59 Å.", "No run was made at a negative charge, since the search stops where PBEsol shows no level of the defect's own for more electrons, so such a state isn't ruled out.", "The charge +1 is stable by only 0.06 eV, which is within this method's error, so it may not be stable at all. HSE06 often makes so wide a gap too narrow, by a few tenths of an eV or, in the widest, by over 2 eV, so levels may lie further from one edge or both than is given, and one just inside the true gap may be missed.", "Another form of this crystal is 1 meV per atom lower, so this one may be unstable to a distortion that this supercell can't hold."]}, "run_times": {"this_property": ["Our DFT code, r²SCAN single point (20 atoms, 36 k-points): 9 s on 4 vCPUs (AMD EPYC).", "Our DFT code, HSE06 single point (20 atoms, 36 k-points): 36 s on 16 vCPUs (AMD EPYC).", "Our DFT code, r²SCAN single point with band energies (20 atoms, 64 k-points, bands at 4 k-points): 15 s on 4 vCPUs (AMD EPYC).", "Our DFT code, r²SCAN DFPT Γ-point phonons, permittivity and Born charges with their ground state (20 atoms, 49 k-points, further k-points of its own for the field's response): 92 s on 16 vCPUs (AMD EPYC).", "pydefect, finite-size charge corrections, 10 runs: 2 to 5 s each on 4 vCPUs, summing to 32 s.", "Its runs, timed or not, include those on the perfect crystal, and the semilocal search for the defect's structures."]}}